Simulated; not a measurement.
{"formula": "Pd9InBi2", "space_group": "P4/mmm", "property": "plasma frequency and Fermi velocity", "method": {"name": "r²SCAN", "program": "The DFT code and BoltzTraP2 26.3.1", "known_error": "In our tests on 28 metals, its plasma frequencies missed the measured ones by 13% in the median and were mostly too high, most of all in the magnets Fe and FeSn, at 1.7 and 2.6 times the measured."}, "notes": ["BoltzTraP2 interpolated the bands from 676 irreducible k-points. The sums over the Fermi surface are at 300 K, without spin–orbit coupling. The plasma frequency is Drude's, unscreened. All electrons are taken to have one mean free path λ, which isn't calculated. Correlations that make electrons heavier are left out."], "values": {"plasma_frequency_eV": 2.78, "rms_fermi_velocity_1e5_m_per_s": 3.97, "resistivity_times_mean_free_path_1e-16_ohm_m2": 27.8, "lowest_plasma_frequency_eV": 2.17, "highest_plasma_frequency_eV": 3.04, "resistivity_times_mean_free_path_along_best_axis_1e-16_ohm_m2": 23.2, "resistivity_times_mean_free_path_along_worst_axis_1e-16_ohm_m2": 45.5}, "structure": {"cell": {"a": 4.071, "c": 12.155}, "sites": [["Pd", "1a", 0, 0, 0], ["Pd", "2e", 0, 0.5, 0.5], ["Pd", "2g", 0, 0, 0.3337], ["Pd", "4i", 0, 0.5, 0.1611], ["In", "1c", 0.5, 0.5, 0], ["Bi", "2h", 0.5, 0.5, 0.3266]], "relaxed_in": "r²SCAN", "starting_structure": "a calculated one from the Alexandria database"}, "ground_state": {"method": "r²SCAN", "program": "dft", "energy_above_hull_meV_per_atom": 4, "magnetic_order": "none"}, "notes_on_the_results": {"notes": ["The plasma frequency is 3.04 eV in the ab plane and 2.17 along c, with a root mean square of 2.78. On their own k-mesh, these sums have 0.32 states per eV and atom at the Fermi level.", "The resistivity times λ is 23.2 × 10⁻¹⁶ Ω m² in the ab plane and 45.5 along c, with a harmonic mean of 27.8.", "The remaining notes are on the crystal's structure and ground state.", "Spin–orbit coupling takes the ground state's density of states at the Fermi level from 0.31 to 0.39 per eV per atom."]}, "run_times": {"this_property": ["r²SCAN single point with band energies (12 atoms, 256 k-points, bands at 50 k-points): 29 s on 4 vCPUs (AMD EPYC).", "r²SCAN single point with band energies, 6 runs (12 atoms, 256 k-points): from 15 s (bands at 270 k-points) to 27 s (bands at 676 k-points) on 16 vCPUs (AMD EPYC), summing to 2.2 min.", "BoltzTraP2, band interpolation and Boltzmann transport, 4 runs (12 atoms): from 4 s (9 bands, 50 irreducible k-points) to 7 s (9 bands, 676 irreducible k-points) on 4 vCPUs (Intel Xeon), summing to 21 s.", "Together these used 38 vCPU-minutes."]}}